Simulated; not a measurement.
{"formula": "Bi2CuS4", "space_group": "Pnma", "property": "band gap", "method": {"name": "HSE06, without phonons or spin–orbit coupling", "program": "dft", "known_error": "In our tests HSE06 closed several narrow gaps, of up to 0.3 eV, and an optical one of 0.75 eV. A zero can also be false where the real crystal has a lower symmetry."}, "notes": ["The calculation keeps the crystal's symmetry, so it could miss a gap that needs orbitals or charges to order, or atoms to pair."], "structure": {"cell": {"a": 12.861, "b": 4.023, "c": 13.498}, "sites": [["Bi", "4c", 0.1162, 0.25, 0.069], ["Bi", "4c", 0.1198, 0.25, 0.6822], ["Cu", "4c", 0.1512, 0.25, 0.3768], ["S", "4c", 0.0239, 0.25, 0.874], ["S", "4c", 0.2348, 0.25, 0.2384], ["S", "4c", 0.2423, 0.25, 0.5149], ["S", "4c", 0.4868, 0.25, 0.0941]], "relaxed_in": "r²SCAN+rVV10", "starting_structure": "a calculated one from the Alexandria database"}, "values": {"band_gap_eV": 0.0, "band_gap_with_spin_orbit_eV": null}, "ground_state": {"method": "r²SCAN+rVV10", "program": "dft", "energy_above_hull_meV_per_atom": 128, "band_gap_eV": 0.0, "band_gap_with_spin_orbit_eV": 0.0, "magnetic_order": "none"}, "notes_on_the_results": {"notes": ["HSE06 with spin–orbit coupling wasn't run, since so plain a metal would have no gap with it either.", "The remaining notes are on the crystal's structure and ground state.", "The ground state's Fermi level lies about 0.5 eV below a gap of about 1.2 eV, with 4 holes between them for every 28 atoms."]}, "run_times": {"this_property": ["HSE06 single point with band energies (28 atoms, 12 k-points, bands at 9 k-points): 61 s on 32 vCPUs (Intel Xeon).", "HSE06 single point (28 atoms, 12 k-points): 65 s on 32 vCPUs (Intel Xeon).", "Together these used 67 vCPU-minutes."]}}